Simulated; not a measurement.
{"formula": "Ca2MnNb2O8", "space_group": "C2/c", "property": "altermagnetism and spin splitting", "method": {"name": "r²SCAN+U (U = 1.7 eV on Mn)", "program": "dft", "known_error": "Its classing of a given order agreed with a second analysis for all 137 antiferromagnets in our tests, so it is as sure as the calculated order and structure."}, "notes": ["The remaining notes are on the crystal's structure and ground state.", "In our tests on oxides of divalent Mn or Ni, the gap in r²SCAN with a U was mostly too narrow, by up to 1.8 eV.", "r²SCAN+U can choose the wrong magnetic order, or give one to a crystal that really has none."], "values": {"is_altermagnet": false, "largest_spin_moment_within_a_sphere_μB": 4.22}, "structure": {"cell": {"a": 19.029, "b": 6.287, "c": 5.468, "beta": 91.53}, "sites": [["Ca", "8f", 0.2093, 0.1846, 0.2439], ["Mn", "4e", 0, 0.146, 0.25], ["Nb", "8f", 0.1132, 0.3475, 0.7571], ["O", "8f", 0.0581, 0.1506, 0.5905], ["O", "8f", 0.0721, 0.3757, 0.0889], ["O", "8f", 0.1842, 0.4406, 0.51], ["O", "8f", 0.1843, 0.1481, 0.8453]], "relaxed_in": "r²SCAN+U (U = 1.7 eV on Mn)", "starting_structure": "a calculated one from the Materials Project"}, "ground_state": {"method": "r²SCAN+U", "program": "dft", "energy_above_hull_meV_per_atom": 70, "magnetic_order": "antiferromagnetic"}, "notes_on_the_results": {"notes": ["In the calculated order, spins are opposed in all of the Mn–Mn pairs at 3.29 Å. The real crystal's pattern can be another.", "It isn't an altermagnet, since a translation takes one spin's atoms to the other's, which makes the two spins' bands the same at every k-point. None of the orders that were searched is one."]}}